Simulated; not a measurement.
{"formula": "HgInSeCl", "space_group": "P3m1", "property": "refractive index and optical absorption", "method": {"name": "r²SCAN+rVV10 by independent particles, moved to HSE06's gap, without excitons, local fields, phonons or spin–orbit coupling", "program": "dft", "known_error": "In our tests on 54 crystals with direct gaps over 1.2 eV, it missed the refractive index measured below the gap by 3% on average, while Abbe numbers were about a quarter too high, and absorption near the edge was often only half the measured."}, "notes": ["Local fields would lower the index and the absorption most for light polarised perpendicular to its layers. In our tests on four layered semiconductors, that index less the one within the layers was 0.2 to 0.6 too high, so a large birefringence may be half the real one, and a small one many times too small or of the wrong sign. If p, d or f levels of Hg form a band edge, spin–orbit coupling mixes them, which can shrink the spread between polarisations.", "The onsets share the error of HSE06's gap. In our tests on 150 semiconductors to which it gave 1 to 4 eV, HSE06 missed the measured gap by 0.3 eV on average, and was up to about 1 eV too narrow in ionic ones.", "The remaining notes are on the crystal's structure and ground state.", "Without spin–orbit coupling, a narrow gap in r²SCAN+rVV10 of a compound of Sb, Te, Hg or Tl can be too wide as well as too narrow."], "structure": {"cell": {"a": 4.017, "c": 9.036}, "sites": [["Hg", "1a", 0, 0, 0], ["In", "1b", "1/3", "2/3", 0.4486], ["Se", "1c", "2/3", "1/3", 0.3152], ["Cl", "1b", "1/3", "2/3", 0.707]], "relaxed_in": "r²SCAN+rVV10", "starting_structure": "a calculated one from the Alexandria database"}, "values": {"refractive_index_at_long_wavelengths": 2.37, "electronic_permittivity": 5.6, "refractive_index_at_589_nm": 2.63, "refractive_index_at_589_nm_by_polarisation": {"across c": 2.6, "along c": 2.69}, "birefringence_at_long_wavelengths": 0.041, "birefringence_at_589_nm": 0.093, "abbe_number": null, "onset_of_direct_absorption_at_1_per_μm_eV": 2.5, "onset_above_band_gap_eV": 1.16, "onset_of_direct_absorption_at_10_per_μm_eV": 2.77, "direct_absorption_at_589_nm_per_μm": 0, "efficiency_of_an_ideal_solar_cell_0.5_μm_thick_by_direct_absorption_percent": 5.5}, "ground_state": {"method": "r²SCAN+rVV10", "program": "dft", "energy_above_hull_meV_per_atom": 139, "magnetic_order": "none"}, "notes_on_the_results": {"notes": ["Every transition is moved up by 0.41 eV, which makes the least direct gap 2.46 eV, as in HSE06. The band gap in HSE06 is 1.34 eV, and without phonons nothing is absorbed between the two.", "The transition across r²SCAN+rVV10's least direct gap, at A, is allowed: its Kane energy 2|p|²/m is 2.61 eV, as a mean over polarisations (0.00 across c and 7.8 along c).", "Some polarisation reaches 1 per μm at 2.47 eV, and at 2.65 eV all of them do, a spread of 0.18 eV. By axis, it is first reached at 2.65 eV across c and 2.47 eV along c.", "Up to 9 eV, the mean ε₂, smoothed by 0.1 eV, has peaks of 6.4 at 3.3 eV, 6.5 at 5.3 eV and 7.6 at 6.7 eV.", "The mean index rises by 0.3768 from 656 to 486 nm, for an Abbe number of 4.3, which doesn't count, since the crystal absorbs at or near those wavelengths.", "Sunlight (AM1.5G) offers 35.0 mA/cm² above the band gap of 1.34 eV, of which a film 500 nm thick on a mirror, with no reflection at its front, absorbs 6.0 by direct transitions. With only the radiative loss of a perfect absorber with that gap, a film's efficiency would be 5.5%. With so indirect a gap a real film also absorbs with a phonon's help, as silicon does, and could be far more efficient.", "The remaining notes are on the crystal's structure and ground state.", "The crystal's relaxation began in space group Cm with 4 atoms in the primitive cell, and ended within 0.03 Å of the higher symmetry of space group P3m1."]}, "run_times": {"this_property": ["HSE06 single point with band energies (4 atoms, 144 k-points, bands at 2 k-points): 53 s on 16 vCPUs (Intel Xeon).", "r²SCAN+rVV10 single point with independent-particle optics (4 atoms, 120 k-points, 60-point k-mesh for the optics, 51 bands, k·p interpolation between the k-points): 47 s on 4 vCPUs (Intel Xeon).", "r²SCAN+rVV10 single point with independent-particle optics (4 atoms, 120 k-points, 1 k-point for the optics, 9 empty bands): 28 s on 4 vCPUs (Intel Xeon).", "Together these used 19 vCPU-minutes."]}}